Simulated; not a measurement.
{"formula": "Ni2F5", "space_group": "C2/m", "property": "a calculation that gave no result", "of": {"calculation": "magnetocrystalline anisotropy", "settings": {"functional": "r2SCAN", "self-consistent": false}}, "method": {"name": "magnetocrystalline anisotropy, for the crystal as relaxed in r²SCAN+U (U = 2.4 eV on Ni)", "program": "dft"}, "notes": ["The remaining notes are on the crystal's structure and ground state.", "r²SCAN+U can choose the wrong magnetic order, or give one to a crystal that really has none."], "caution": "The crystal's structure or ground state is in some doubt; see the notes after the results.", "structure": {"cell": {"a": 9.138, "b": 3.576, "c": 6.198, "beta": 128.13}, "sites": [["Ni", "2a", 0, 0, 0], ["Ni", "2d", 0, 0.5, 0.5], ["F", "2b", 0, 0.5, 0], ["F", "4i", 0.0449, 0, 0.3536], ["F", "4i", 0.2492, 0, 0.1755]], "relaxed_in": "r²SCAN+U (U = 2.4 eV on Ni)", "starting_structure": "a calculated one from the Open Quantum Materials Database"}, "ground_state": {"method": "r²SCAN+U", "program": "dft", "energy_above_hull_meV_per_atom": 99, "magnetic_order": "ferromagnetic", "kind_of_order_is_decided_in_this_method": false}, "notes_on_the_results": {"notes": ["The anisotropy is not settled, since the spins' response to spin–orbit coupling comes out unstable. An unstable response may be the method's fault, or the calculated collinear order may be no minimum.", "The remaining notes are on the crystal's structure and ground state.", "The crystal's relaxation began in space group P-1 with 7 atoms in the primitive cell, and ended within 0.03 Å of the higher symmetry of space group C2/m.", "The magnetic order is undecided, since the lowest states are too close to rank with confidence.", "The crystal comes out as a metal with its U, which suits insulators: a U favours moments, and an order of charges or orbitals that would open a gap can be missed."]}, "run_times": {"this_calculation": ["r²SCAN single point with force-theorem magnetic anisotropy, stopped by an error, 3 runs (7 atoms, 486 k-points, spin-polarised): 45 to 98 s each on 16 vCPUs (Intel Xeon), summing to 3.4 min."]}}